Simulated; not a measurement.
{"formula": "GdPt2", "space_group": "Fd-3m", "property": "relaxed structure and ground state", "method": {"name": "BEEF-vdW", "program": "VASP 6.6.1", "in_general": "The crystal is relaxed with density functional theory in VASP, a plane-wave PAW code, using BEEF-vdW, a nonlocal van der Waals functional that was trained on molecules, solids and surfaces, with spin. DFT starts from a learned potential's guess (PET-MAD or PET-OMat) where that lies near the starting structure, and from the starting structure too where the guess goes far. A few collinear magnetic orders are tried wherever a moment survives, and the relaxation keeps the starting symmetry unless such an order lowers it. All this is at 0 K, for perfectly ordered crystals, without zero-point energy, spin–orbit coupling or a Hubbard U. VASP gives the energies, forces and stresses, and our own optimiser moves the atoms and the cell, with the stress corrected for the finite cutoff."}, "values": {"volume_Å3_per_atom": 19.63, "density_g_per_cm3": 15.43, "formation_energy_eV_per_atom": -1.067, "band_gap_eV": 0.0, "magnetic_order": "antiferromagnetic", "net_spin_moment_μB_per_formula_unit": 0.0, "largest_atomic_spin_moment_μB": 6.93}, "structure": {"origin_choice": 2, "cell": {"a": 7.781}, "sites": [["Gd", "8a", 0.125, 0.125, 0.125], ["Pt", "16d", 0.5, 0.5, 0.5]], "relaxed_in": "BEEF-vdW", "starting_structure": "a measured one from the Crystallography Open Database", "before_relaxation": {"space_group": "Fd-3m", "origin_choice": 2, "cell": {"a": 7.634}, "sites": [["Gd", "8a", 0.125, 0.125, 0.125], ["Pt", "16d", 0.5, 0.5, 0.5]]}}, "measured": ["Measured at an unlisted temperature: a = 7.634 Å (Journal of Physics F 6, 1125, 1976; COD 1522996). The relaxed volume is 5.9% larger."], "notes_on_the_results": {"notes": ["Relaxed GdPt₂: space group Fd-3m, 6 atoms in the primitive cell, 19.63 Å³ per atom, 15.43 g/cm³", "Neighbours: Gd has 12 Pt at 3.23 Å and 4 Gd at 3.37 Å. Pt has 6 Pt at 2.75 Å and 6 Gd at 3.23 Å [icosahedron].", "Formation energy: −1.067 eV per atom, from hcp Gd (space group P6_3/mmc, antiferromagnetic in BEEF-vdW, unlike the real metal) and fcc Pt (space group Fm-3m, ferromagnetic in BEEF-vdW, unlike the real metal).", "Magnetism: undecided, since the lowest states are too close to rank with confidence. One has a net moment of 7.0 μB per formula unit, and the results here are for another, which is antiferromagnetic, with no net moment. Spins are opposed in 3/4 of the Gd–Gd pairs at 3.37 Å. The spins form (111) layers 1.1 to 3.4 Å apart, two up and two down. The moments within atomic spheres, whose radii are about 0.4 of each atom's shortest bond and so grow with it, are Gd ±6.93 μB.", "This is the lowest state found from five collinear starts. On the structure relaxed from parallel spins, rougher runs with fewer k-points give the states these energies in meV per Gd, by the share of Gd–Gd pairs that are opposed: this order (3/4 at 3.37 Å), −4.0; half at 3.37 Å, −1.6; 1/4 at 3.37 Å, −1.0; parallel, 0; all at 3.37 Å, +0.4. With the full k-points, and relaxed only where that promised a gain, this state lies 2.3 meV per Gd below parallel spins. This order promised next to none, so its structure is the one to which the parallel start relaxed.", "Band gap (BEEF-vdW): none, so it is a metal. The density of states at the Fermi level, averaged over about 0.1 eV, is 0.56 per eV per atom."]}, "run_times": {"this_calculation": ["VASP, BEEF-vdW single point, 9 runs (spin-polarised): from 44 s (6 atoms, 4×4×4 k-mesh, light settings) to 10 min (12 atoms, 256 k-points) on 16 vCPUs, summing to 38 min.", "The learned potential PET-OMat, finite-difference Hessian to precondition DFT's relaxation (6 atoms): 8 s on 4 vCPUs (AMD EPYC).", "VASP, BEEF-vdW relaxation (6 atoms, 6×6×6 k-mesh, spin-polarised, 3 steps): 6.5 min on 16 vCPUs (AMD EPYC).", "VASP, BEEF-vdW single point with band energies (12 atoms, 256 k-points, bands at 68 k-points, spin-polarised): 12 min on 16 vCPUs (AMD EPYC).", "Together these used 15 vCPU-hours."]}}